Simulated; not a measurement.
{"series": "The Σ3 (771)/(113)[1-10] asymmetric tilt boundary in rock salt crystals", "what_changes": "the crystal", "about": "These values are gathered from the members' own records, and the series may have further members that aren't given here. A pair of members is compared in the methods that have both. The methods disagree on it if two put it in opposite orders, each by more than any stated margin, and it's otherwise too close to tell if one is within that margin. Signs are counted likewise. A percentage is null where the mean size is within the margin. Agreement between methods doesn't show that they're right.", "quantities": [{"quantity": "the boundary's energy, in J/m²", "methods_and_checks": [{"for": ["MgO"], "about": "DFT at 0 K in the DFT code, on the lowest form that a search with potentials found, but for any that was set aside. r²SCAN relaxed it, and HSE06 and PBEsol are single points, scaled to their own bulk volumes. The boundary has the crystal's own composition. The parted faces keep the boundary's repeat, or a small multiple of it, with no larger reconstruction, and may keep part of the boundary. A larger repeat or a further search may find a weaker cut. Too few measurements could be compared to pass or fail our energies of oxides' boundaries. The mean error of r²SCAN was 0.83 J/m² for 2 loosely measured polycrystals, MgO and Al₂O₃ (45% of their size). Two or three ordered boundaries stood for each."}, {"for": ["TiN"], "about": "DFT at 0 K in the DFT code, on the lowest form that a search with potentials found, but for any that was set aside. r²SCAN relaxed it, and PBEsol and RPBE are single points, scaled to their own bulk volumes. The boundary has the crystal's own composition. The parted faces keep the boundary's repeat, or a small multiple of it, with no larger reconstruction, and may keep part of the boundary. A larger repeat or a further search may find a weaker cut. Our energies of conducting compounds' boundaries have no lab check, as we found no usable measurement."}], "members": [{"member": "MgO", "r²SCAN": 1.913, "HSE06": 1.867, "PBEsol": 1.796}, {"member": "TiN", "r²SCAN": 1.62, "PBEsol": 1.718, "RPBE": 1.382}], "agreement": {"margin": 0.02, "all methods": {"on_each_member's_sign": {"agree": 2, "disagree": 0}, "on_each_pair's_order": {"agree": 1, "disagree": 0}}, "PBEsol against r²SCAN": {"on_each_member's_sign": {"agree": 2, "disagree": 0}, "on_each_pair's_order": {"agree": 1, "disagree": 0}, "mean_difference": -0.0095, "mean_absolute_difference_as_percent_of_the_mean_size": 6.1, "mean_absolute_difference_in_changes_between_members_as_percent_of_their_mean_size": 73.4}}}, {"quantity": "the work of separation, in J/m²", "methods_and_checks": [{"for": ["MgO"], "about": "DFT at 0 K in the DFT code, on the lowest form that a search with potentials found, but for any that was set aside. r²SCAN relaxed it, and HSE06 and PBEsol are single points, scaled to their own bulk volumes. The boundary has the crystal's own composition. The parted faces keep the boundary's repeat, or a small multiple of it, with no larger reconstruction, and may keep part of the boundary. A larger repeat or a further search may find a weaker cut. Too few measurements could be compared to pass or fail our energies of oxides' boundaries. The mean error of r²SCAN was 0.83 J/m² for 2 loosely measured polycrystals, MgO and Al₂O₃ (45% of their size). Two or three ordered boundaries stood for each."}, {"for": ["TiN"], "about": "DFT at 0 K in the DFT code, on the lowest form that a search with potentials found, but for any that was set aside. r²SCAN relaxed it, and PBEsol and RPBE are single points, scaled to their own bulk volumes. The boundary has the crystal's own composition. The parted faces keep the boundary's repeat, or a small multiple of it, with no larger reconstruction, and may keep part of the boundary. A larger repeat or a further search may find a weaker cut. Our energies of conducting compounds' boundaries have no lab check, as we found no usable measurement."}], "members": [{"member": "MgO", "r²SCAN": 2.66, "HSE06": 2.44, "PBEsol": 2.5}, {"member": "TiN", "r²SCAN": 3.95, "PBEsol": 4.07, "RPBE": 2.94}], "agreement": {"margin": 0.04, "all methods": {"on_each_member's_sign": {"agree": 2, "disagree": 0}, "on_each_pair's_order": {"agree": 1, "disagree": 0}}, "PBEsol against r²SCAN": {"on_each_member's_sign": {"agree": 2, "disagree": 0}, "on_each_pair's_order": {"agree": 1, "disagree": 0}, "mean_difference": -0.02, "mean_absolute_difference_as_percent_of_the_mean_size": 4.2, "mean_absolute_difference_in_changes_between_members_as_percent_of_their_mean_size": 21.7}}}, {"quantity": "the excess volume, in Å³/Å²", "methods_and_checks": [{"for": ["MgO"], "about": "DFT at 0 K in the DFT code, on the lowest form that a search with potentials found, but for any that was set aside. r²SCAN relaxed it, and HSE06 and PBEsol are single points, scaled to their own bulk volumes. The boundary has the crystal's own composition. The parted faces keep the boundary's repeat, or a small multiple of it, with no larger reconstruction, and may keep part of the boundary. A larger repeat or a further search may find a weaker cut. Too few measurements could be compared to pass or fail our energies of oxides' boundaries. The mean error of r²SCAN was 0.83 J/m² for 2 loosely measured polycrystals, MgO and Al₂O₃ (45% of their size). Two or three ordered boundaries stood for each."}, {"for": ["TiN"], "about": "DFT at 0 K in the DFT code, on the lowest form that a search with potentials found, but for any that was set aside. r²SCAN relaxed it, and PBEsol and RPBE are single points, scaled to their own bulk volumes. The boundary has the crystal's own composition. The parted faces keep the boundary's repeat, or a small multiple of it, with no larger reconstruction, and may keep part of the boundary. A larger repeat or a further search may find a weaker cut. Our energies of conducting compounds' boundaries have no lab check, as we found no usable measurement."}], "members": [{"member": "MgO", "r²SCAN": 0.42}, {"member": "TiN", "r²SCAN": 0.4}]}]}